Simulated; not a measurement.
{"formula": "KNaPaBr6", "space_group": "P-31c", "property": "relaxed structure and formation energy", "method": {"name": "r²SCAN+rVV10", "program": "dft", "known_error": "On compounds of Pa to Cm in our tests, with or without rVV10, it missed over 50 measured formation enthalpies by 0.07 to 0.08 eV per atom and 147 volumes by 2.2% on average. Its competing phases and elements may have used any of our builds. Put on one zero, their energies agreed within 0.13 meV per atom in nine of ten, but about one magnetic run in fifty ended in another state."}, "notes": ["A learned potential took the relaxation's first steps, and DFT finished it. No distortion of lower symmetry was looked for, except any that an order of spins or orbitals brings, so the crystal may be unstable against one.", "The values with spin–orbit coupling rest on a further run, with no atom moved and the spins started along c. All the others leave it out. With Pa to Cm we haven't tested the coupling's effect on the formation energy against measurement, and it can differ much between functionals and between programs.", "The hull is built from a list of measured and predicted phases of these elements, in the same method. Most of those were relaxed by a learned potential and then loosely by DFT, which in a few left the potential's cell as it was.", "In our tests the cohesive energies of Th to Cm missed by up to 1 eV per atom.", "Our list of phases has no other structure of this formula, so none was compared.", "Few compounds of Pa have been made, so a missing competing phase is likelier than usual.", "A partly filled 5f shell has several states in r²SCAN, and a calculation can end in one that is up to 0.1 eV per atom above the lowest, with another gap and another ranking of the magnetic orders.", "The moments on protactinium are the spins alone, without the orbital moment, which opposes the spin and is usually as large or larger. The real moments on protactinium, and their order, may be quite different, or they may vanish.", "Protactinium has no stable isotope, so this crystal is radioactive.", "With spin–orbit coupling a gap in r²SCAN+rVV10 is usually too narrow, so it needn't be nearer the real one than the gap without.", "r²SCAN+rVV10 can choose the wrong magnetic order, or give one to a crystal that really has none."], "caution": "Some of these results are doubtful; see the notes after them.", "values": {"formation_energy_eV_per_atom": -1.794, "energy_above_hull_meV_per_atom": 16, "cohesive_energy_eV_per_atom": 3.77, "band_gap_eV": 1.28, "gap_is_direct": true, "least_direct_gap_eV": 1.28, "density_g_per_cm3": 3.97, "volume_Å3_per_atom": 35.91, "magnetic_order": "ferromagnetic", "kind_of_order_is_decided_in_this_method": false, "net_moment_μB_per_formula_unit": 1.0, "formation_energy_with_spin_orbit_eV_per_atom": -1.791, "band_gap_with_spin_orbit_eV": 1.03, "dimensions_of_bonding": 3, "is_polar": false, "nearest_neighbours_Å": {"Pa–Br": 2.81, "Na–Br": 2.93, "K–Br": 3.23}, "neighbours": {"K": "6 Br at 3.23 Å [KBr₆ octahedron]", "Na": "6 Br at 2.93 Å [NaBr₆ octahedron, angles 81 to 95°]", "Pa": "6 Br at 2.81 Å [PaBr₆ octahedron, angles 86 to 95°]", "Br": "1 Pa at 2.81 Å, 1 Na at 2.93 Å and 1 K at 3.23 Å"}, "lowest_mixture_of_other_formulas": [{"formula": "K2PaBr6", "space_group": "P2_1/c", "share_of_atoms": 0.5, "formation_energy_eV_per_atom": -1.873, "structure_is_from": "Alexandria"}, {"formula": "Na2PaBr6", "space_group": "P-31c", "share_of_atoms": 0.5, "formation_energy_eV_per_atom": -1.747, "structure_is_by_analogy": true}], "energy_above_that_mixture_meV_per_atom": 16}, "structure": {"cell": {"a": 7.414, "c": 13.576}, "sites": [["K", "2b", 0, 0, 0], ["Na", "2c", "1/3", "2/3", 0.25], ["Pa", "2d", "2/3", "1/3", 0.25], ["Br", "12i", 0.013, 0.3703, 0.6305]], "relaxed_in": "r²SCAN+rVV10", "before_relaxation": {"source": "a calculated one from the Alexandria database", "space_group": "P-31c", "cell": {"a": 7.57, "c": 14.387}, "sites": [["K", "2b", 0, 0, 0], ["Na", "2c", "1/3", "2/3", 0.25], ["Pa", "2d", "2/3", "1/3", 0.25], ["Br", "12i", 0.0202, 0.3723, 0.6369]]}}, "notes_on_the_results": {"notes": ["Through its 6 Br, Na shares edges with 3 Pa. Through its 6 Br, Pa shares edges with 3 Na. That count leaves out K.", "The formation energy is relative to bcc K, bcc Na, tetragonal Pa and solid Br₂.", "The relaxed crystal is itself among the listed phases, one from Alexandria.", "The magnetic order is undecided, since the lowest states are too close to rank with confidence. The spins lie 7.4 Å or more apart and hardly couple, so they would be paramagnetic at all but the lowest temperatures.", "The band gap is direct, at Γ. Both edges of the gap belong to the majority spin. r²SCAN puts the filled 5f levels of protactinium too high and the empty ones too low, so the real gap may be much wider than r²SCAN's, as it was by 1.5 to 2 eV in our tests of three dioxides."]}, "run_times": {"relaxation_and_ground_state": ["The learned potential PET-MAD, first guess at the structure, which DFT may not use (18 atoms): 11 s on 4 vCPUs (AMD EPYC).", "r²SCAN+rVV10 single point, 5 runs (18 atoms): from 11 s (12 k-points, light settings) to 27 s (12 k-points, spin-polarised, light settings) on 4 vCPUs (Intel Xeon), summing to 1.8 min.", "r²SCAN+rVV10 single point, 5 runs (spin-polarised, light settings): from 7 s to 18 s (both of those: 36 atoms, 6 k-points) on 16 vCPUs, summing to 57 s.", "r²SCAN+rVV10 relaxation, 3 runs (18 atoms, spin-polarised): from 10 s (75 k-points, 2 steps) to 46 s (18 k-points, 6 steps) on 16 vCPUs, summing to 81 s.", "r²SCAN+rVV10 single point with band energies, 3 runs (18 atoms, spin-polarised): from 16 s (12 k-points, bands at 12 k-points) to 32 s (75 k-points, bands at 29 k-points) on 16 vCPUs (Intel Xeon), summing to 76 s.", "r²SCAN+rVV10+SOC single point with band energies, 2 runs (18 atoms, 12 k-points): 38 s (bands at 12 k-points) and 55 s (with a search for the band edges over many further k-points) on 16 vCPUs (Intel Xeon).", "Together these used 90 vCPU-minutes."]}}